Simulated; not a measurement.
{"formula": "Ru2VGe", "space_group": "Fm-3m", "property": "relaxed structure and formation energy", "method": {"name": "r²SCAN", "program": "dft", "known_error": "On magnetic metals in our tests, it missed measured formation enthalpies by 0.08 eV per atom and volumes by 2% on average. Its competing phases and elements may have used one too. Put on one zero, their energies agreed within 0.13 meV per atom in nine of ten, but about one magnetic run in fifty ended in another state."}, "notes": ["A learned potential took the relaxation's first steps, and DFT finished it. No distortion of lower symmetry was looked for, except any that an order of spins or orbitals brings, so the crystal may be unstable against one.", "The hull is built from a list of measured and predicted phases of these elements, in the same method. Most of those were relaxed by a learned potential and then loosely by DFT, which in a few left the potential's cell as it was.", "In our tests the cohesive energies of 22 transition metals missed by 0.4 eV per atom on average, and a compound carries its elements' errors in proportion.", "The states at the Fermi level are averaged over about 0.1 eV.", "The formation energy is relative to hcp Ru, bcc V and diamond Ge.", "Our list of phases has no other structure of this formula, so none was compared.", "The relaxed crystal is itself among the listed phases, one from the Materials Project.", "r²SCAN can give a metal moments that are too large, or that the real one lacks, and can choose the wrong order."], "caution": "Some of these results are doubtful; see the notes after them.", "structure": {"cell": {"a": 5.983}, "sites": [["Ru", "8c", 0.25, 0.25, 0.25], ["V", "4a", 0, 0, 0], ["Ge", "4b", 0.5, 0.5, 0.5]], "relaxed_in": "r²SCAN", "before_relaxation": {"source": "a calculated one from the Materials Project", "space_group": "Fm-3m", "cell": {"a": 5.99}, "sites": [["Ru", "8c", 0.25, 0.25, 0.25], ["V", "4a", 0, 0, 0], ["Ge", "4b", 0.5, 0.5, 0.5]]}}, "values": {"formation_energy_eV_per_atom": -0.42, "energy_above_hull_meV_per_atom": 0, "cohesive_energy_eV_per_atom": 5.71, "band_gap_eV": 0.0, "states_at_fermi_level_per_eV_per_atom": 0.65, "unenhanced_sommerfeld_coefficient_mJ_per_K2_per_mol_of_atoms": 1.54, "density_g_per_cm3": 10.1, "volume_Å3_per_atom": 13.38, "magnetic_order": "ferromagnetic", "kind_of_order_is_decided_in_this_method": false, "net_moment_μB_per_formula_unit": 1.0, "dimensions_of_bonding": 3, "is_polar": false, "nearest_neighbours_Å": {"Ru–Ge": 2.59, "Ru–V": 2.59}, "neighbours": {"Ru": "4 V at 2.59 Å, 4 Ge at 2.59 Å and 6 Ru at 2.99 Å", "V": "8 Ru at 2.59 Å and 6 Ge at 2.99 Å", "Ge": "8 Ru at 2.59 Å and 6 V at 2.99 Å"}, "lowest_mixture_of_other_formulas": [{"formula": "V3Ru4Ge", "space_group": "R-3m", "share_of_atoms": 0.526, "formation_energy_eV_per_atom": -0.373, "structure_is_by_analogy": true}, {"formula": "Ru2Ge3", "space_group": "Pbcn", "share_of_atoms": 0.263, "formation_energy_eV_per_atom": -0.326, "structure_is_from": "the Materials Project"}, {"formula": "V2Ru5Ge", "space_group": "Pbam", "share_of_atoms": 0.21, "formation_energy_eV_per_atom": -0.295, "structure_is_from": "Alexandria"}], "energy_above_that_mixture_meV_per_atom": -76}, "notes_on_the_results": {"notes": ["The magnetic order is undecided, since the lowest states are too close to rank with confidence."]}, "run_times": {"relaxation_and_ground_state": ["The learned potential PET-OMat, first guess at the structure, which DFT may not use (4 atoms): 8 s on 4 vCPUs (Intel Xeon).", "r²SCAN single point, 6 runs: from 4 s (4 atoms, 6×6×6 k-mesh, spin-polarised) to 19 s (8 atoms, 512 k-points, spin-polarised, light settings) on 4 vCPUs (AMD EPYC), summing to 57 s.", "r²SCAN single point, 2 runs (spin-polarised): 12 s (16 atoms, 256 k-points, light settings) and 18 s (8 atoms, 2,048 k-points) on 16 vCPUs (AMD EPYC).", "r²SCAN relaxation (4 atoms, 9×9×9 k-mesh, spin-polarised, 5 steps): 6 s on 4 vCPUs (AMD EPYC).", "r²SCAN relaxation, 2 runs (spin-polarised): 7 s (4 atoms, 16×16×16 k-mesh, 3 steps) and 18 s (8 atoms, 2,048 k-points, 4 steps) on 16 vCPUs (AMD EPYC).", "r²SCAN single point with band energies, 3 runs (4 atoms, 16×16×16 k-mesh, spin-polarised): from 8 s (bands at 5 k-points) to 10 s (bands at 145 k-points) on 4 vCPUs (AMD EPYC), summing to 26 s.", "Together these used 21 vCPU-minutes."]}}